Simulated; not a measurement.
{"material": "amorphous Ta₇₁Hf₂₂Zr₇ oxide", "family": "optical oxide films and glasses", "design": {"base": "Ta", "second": "Zr", "second_percent": 7, "third": "Hf", "third_percent": 22, "fourth": null, "fourth_percent": 0}, "nominal_atomic_percent": {"Hf": 6.56, "O": 70.19, "Ta": 21.16, "Zr": 2.09}, "method": "One cell of this glass, which learned potentials quenched from the melt and DFT then relaxed. One cell's values scatter about the glass's. Springs kept the hot anions from pairing. So fast a quench leaves more disorder than a real glass has, and the composition may really crystallise or unmix. VASP then calculated the cells in r²SCAN+rVV10 at one k-point, without spin. A cell counts as relaxed if no force is over 0.15 eV/Å. A learned potential proposes how the ions follow a strain or a field, and directions in which it slides are pinned. That can leave one cell's modulus a fifth too high. The moduli are Voigt's averages, an upper bound. Neighbours are counted within 1.32 times the cation's usual distance to its three nearest anions, and their means are over the cations. The mean bond length averages each kind of bond's median. The formation energy is from the elements' crystals and molecules, whose runs had their own cutoff and k-meshes, with no correction. The electrons' responses are plain r²SCAN's. The spectrum is of independent electrons on a finer mesh, with the empty bands raised by HSE06's shift. Tauc's line is fitted where α is 30,000 to 200,000 per cm, and no gap is given where it ends well below the cells' lowest transitions. The index is at 633 nm, from ε∞ in a finite field, with that spectrum's dispersion.", "check_against_measurements": {"summary": "Against measurements on dense films and bulk glasses of oxides and oxynitrides, this method's mean error, and its root-mean-square error in a change, were: density 1% low and 5% (45 cases); Young's modulus 18% low and 21% (29 cases); index 1% high and 3% (34 cases); dielectric constant κ 3% low and 37% (76 cases); Tauc gap 13% low and 23% (31 cases, and 1 with no value). Over amorphous materials of all sorts, they were 1% high and 2% for 50 bond lengths, and 1% high and 13% for 53 coordination numbers. No formation energy or thermal conductivity was compared.", "properties": {"density": {"bar": "met", "least_change_taken_as_resolved": "12%"}, "Young's modulus": {"bar": "missed, with an error in a change of 21% (23% among films), against a bar of 11% and 64% for predicting no change", "least_change_taken_as_resolved": "26%"}, "refractive index": {"bar": "missed, with an error in a change of 4.1% among films, against a bar of 3.5% and 19% for predicting no change", "least_change_taken_as_resolved": "7%"}, "dielectric constant κ": {"bar": "missed, with an error in a change of 37% (45% among films), against a bar of 15% and 90% for predicting no change", "least_change_taken_as_resolved": "57%"}, "Tauc gap": {"bar": "missed, with an error in a change of 23%, against a bar of 9% and 39% for predicting no change", "least_change_taken_as_resolved": "26%"}, "mean bond length": {"bar": "missed, with an error in a change of 2.7% among films, against a bar of 2% and 22% for predicting no change", "least_change_taken_as_resolved": "4%"}, "mean coordination number": {"bar": "missed, with an error in a change of 13% (15% among films), against a bar of 10% and 69% for predicting no change", "least_change_taken_as_resolved": "17%"}}}, "atoms_in_the_cell": {"Hf": 7, "O": 68, "Ta": 20, "Zr": 2}, "density_g_per_cm3": 7.819, "youngs_modulus_gpa": 90.791, "mean_coordination": 5.828, "mean_bond_length_angstrom": 2.012, "formation_energy_ev_per_atom": -3.208, "bulk_modulus_gpa": 78.53, "shear_modulus_gpa": 34.725, "failures": [], "structure_from_the_learned_potential": {"cubic_cell_side_angstrom": 10.974, "positions_angstrom": {"Hf": [[8.085, 8.719, 4.043], [1.385, 4.132, 2.7], [5.069, 6.765, 4.047], [6.043, 4.249, 9.854], [10.78, 5.961, 5.359], [7.262, 6.189, 1.236], [2.461, 9.076, 2.897]], "O": [[9.932, 7.643, 4.254], [4.982, 9.42, 10.795], [0.266, 6.288, 0.458], [10.841, 7.599, 6.573], [0.364, 5.078, 7.311], [0.084, 9.905, 7.334], [10.931, 9.459, 10.025], [10.368, 4.627, 2.19], [2.216, 10.489, 0.294], [7.557, 0.674, 6.246], [7.153, 2.637, 9.655], [7.08, 3.716, 6.525], [3.644, 8.529, 6.967], [3.937, 6.781, 10.045], [8.666, 8.767, 8.43], [9.718, 2.412, 6.995], [4.078, 10.398, 2.216], [1.282, 1.608, 9.89], [6.927, 9.38, 2.502], [8.406, 10.318, 0.243], [3.69, 0.088, 4.863], [0.595, 8.634, 2.043], [5.453, 6.417, 6.067], [9.977, 4.189, 9.53], [6.318, 8.286, 8.114], [7.74, 4.569, 2.273], [9.069, 4.99, 5.098], [8.074, 6.423, 7.139], [3.659, 5.326, 3.661], [2.768, 2.779, 3.542], [2.994, 7.547, 1.724], [8.702, 9.335, 5.939], [10.827, 2.476, 3.314], [7.733, 5.523, 10.358], [8.38, 2.371, 4.065], [5.572, 5.001, 0.671], [2.796, 4.764, 1.13], [6.199, 0.53, 0.365], [0.853, 6.169, 3.433], [3.966, 8.399, 4.21], [3.703, 1.269, 9.816], [6.056, 5.796, 8.585], [9.859, 1.154, 9.769], [8.628, 2.188, 1.042], [1.362, 2.84, 1.158], [1.565, 2.574, 7.448], [3.089, 5.593, 7.485], [1.11, 7.214, 8.928], [9.649, 6.773, 9.197], [3.764, 1.785, 1.27], [1.363, 8.96, 4.6], [5.424, 10.569, 7.216], [0.187, 0.331, 5.24], [5.516, 6.967, 2.035], [3.835, 3.509, 6.059], [1.263, 4.424, 5.021], [7.148, 7.882, 10.778], [1.801, 0.197, 3.01], [7.524, 0.076, 8.797], [6.044, 4.665, 4.307], [7.209, 6.881, 4.224], [9.67, 10.128, 3.688], [6.338, 9.195, 5.294], [10.645, 0.324, 1.447], [1.557, 4.169, 9.64], [4.146, 3.763, 9.879], [5.206, 2.042, 3.731], [8.823, 7.33, 1.949]], "Ta": [[4.435, 3.704, 4.365], [4.562, 9.683, 5.821], [0.448, 0.099, 10.794], [10.736, 9.373, 5.477], [7.67, 7.031, 8.979], [2.03, 4.2, 6.757], [10.66, 8.409, 8.438], [8.223, 2.322, 5.947], [3.675, 1.067, 3.166], [7.288, 5.515, 5.732], [10.967, 0.606, 3.397], [10.695, 7.045, 2.161], [3.961, 6.233, 0.821], [9.034, 3.283, 2.469], [0.267, 5.626, 9.658], [2.677, 2.868, 10.717], [7.976, 1.11, 10.376], [6.765, 9.585, 0.677], [4.092, 0.085, 0.176], [7.288, 9.898, 7.318]], "Zr": [[4.404, 6.954, 7.979], [10.883, 2.672, 8.664]]}}, "structure_relaxed_by_dft": {"cubic_cell_side_angstrom": 10.924, "positions_angstrom": {"Hf": [[8.057, 8.713, 4.056], [1.39, 4.128, 2.686], [5.046, 6.782, 4.031], [6.013, 4.229, 9.823], [10.739, 5.952, 5.327], [7.229, 6.157, 1.25], [2.432, 9.058, 2.849]], "O": [[9.883, 7.616, 4.241], [4.967, 9.358, 10.706], [0.309, 6.26, 0.422], [10.806, 7.587, 6.549], [0.35, 5.057, 7.278], [0.073, 9.897, 7.341], [10.866, 9.392, 10.024], [10.342, 4.639, 2.134], [2.18, 10.424, 0.359], [7.449, 0.653, 6.196], [7.094, 2.609, 9.577], [7.014, 3.688, 6.427], [3.564, 8.488, 6.939], [3.96, 6.727, 10.011], [8.613, 8.709, 8.413], [9.632, 2.361, 6.961], [4.087, 10.342, 2.196], [1.266, 1.546, 9.835], [6.898, 9.37, 2.54], [8.365, 10.247, 0.251], [3.694, 0.154, 4.854], [0.575, 8.627, 2.012], [5.425, 6.415, 6.036], [9.938, 4.126, 9.484], [6.275, 8.225, 8.092], [7.717, 4.557, 2.32], [9.047, 4.937, 5.023], [8.065, 6.386, 7.091], [3.641, 5.345, 3.585], [2.785, 2.784, 3.49], [2.97, 7.519, 1.707], [8.665, 9.291, 5.951], [10.839, 2.547, 3.332], [7.704, 5.465, 10.332], [8.419, 2.254, 4.003], [5.552, 4.954, 0.722], [2.757, 4.722, 1.112], [6.165, 0.517, 0.376], [0.856, 6.161, 3.422], [3.936, 8.41, 4.182], [3.658, 1.229, 9.733], [6.042, 5.74, 8.522], [9.799, 1.122, 9.758], [8.57, 2.208, 1.016], [1.344, 2.791, 1.146], [1.549, 2.517, 7.387], [3.079, 5.555, 7.476], [1.13, 7.191, 8.882], [9.616, 6.717, 9.159], [3.767, 1.767, 1.231], [1.36, 8.938, 4.569], [5.355, 10.505, 7.241], [0.238, 0.371, 5.258], [5.497, 6.983, 2.014], [3.82, 3.51, 6.011], [1.276, 4.419, 4.995], [7.122, 7.827, 10.732], [1.812, 0.236, 3.01], [7.49, 0.074, 8.762], [6.015, 4.704, 4.247], [7.189, 6.872, 4.195], [9.645, 10.109, 3.734], [6.285, 9.147, 5.301], [10.555, 0.356, 1.505], [1.562, 4.109, 9.542], [4.126, 3.735, 9.857], [5.226, 2.07, 3.686], [8.79, 7.296, 1.926]], "Ta": [[4.42, 3.716, 4.312], [4.501, 9.659, 5.816], [0.394, 0.094, 10.789], [10.7, 9.364, 5.473], [7.639, 6.969, 8.939], [2.028, 4.163, 6.735], [10.614, 8.373, 8.414], [8.159, 2.28, 5.883], [3.697, 1.071, 3.136], [7.269, 5.49, 5.675], [0.008, 0.666, 3.42], [10.656, 7.009, 2.115], [3.946, 6.185, 0.838], [9.022, 3.285, 2.452], [0.286, 5.576, 9.571], [2.653, 2.817, 10.659], [7.908, 1.106, 10.357], [6.726, 9.515, 0.703], [4.047, 0.049, 0.151], [7.231, 9.839, 7.303]], "Zr": [[4.385, 6.934, 7.934], [10.82, 2.604, 8.604]]}}, "run_times": ["melt and quench on the learned potential PET-MAD-S 1.6 (with VASP's single points, to correct its pressure), 6 runs (97 to 104 atoms): 6,636 to 8,292 s each on 4 vCPUs (AMD EPYC).", "r²SCAN+rVV10 relaxation in VASP, 6 runs (97 to 104 atoms): 793 to 2,073 s each on 16 vCPUs (AMD EPYC, Intel Xeon).", "r²SCAN response to a field in VASP, 4 runs (97 to 104 atoms): 2,027 to 3,632 s each on 16 vCPUs (AMD EPYC).", "r²SCAN+rVV10 force constants in VASP, 4 runs (97 to 104 atoms): 601 to 743 s each on 16 vCPUs (AMD EPYC, Intel Xeon).", "r²SCAN+rVV10 elastic constants in VASP, with no result: 1,324 s on 16 vCPUs (Intel Xeon).", "HSE06 levels in VASP, 4 runs (97 to 104 atoms): 302 to 600 s each on 16 vCPUs (AMD EPYC, Intel Xeon).", "r²SCAN optical spectrum in VASP, 4 runs (97 to 104 atoms): 622 to 1,558 s each on 16 vCPUs (AMD EPYC, Intel Xeon).", "r²SCAN+rVV10 elastic constants in VASP, 5 runs (97 to 104 atoms): 1,275 to 1,949 s each on 16 vCPUs (AMD EPYC, Intel Xeon)."]}